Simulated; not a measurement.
{"formula": "CaMgZn4", "space_group": "F-43m", "property": "optical response and colour of a metal", "method": {"name": "r²SCAN", "program": "dft", "known_error": "In our tests on 21 metals, its reflectance near 633 nm missed the measured one by 4 percentage points in the median, but by 19 to 28 in copper, TiN and AuAl₂, and in an earlier test by 38 in VN."}, "notes": ["The spectrum is that of independent particles, without local fields or spin–orbit coupling. The free electrons' damping isn't calculated, but taken as 0.1 eV. The transitions between bands are smeared by 0.1 eV, and their lifetimes, which would smooth peaks and dips, are left out.", "A reflectance is a flat surface's at normal incidence, and the colour is that of its mirror reflection in daylight. They and ε are means over polarisations. The film is free-standing and has that mean ε, and the sunlight is AM1.5G. The sphere is far smaller than the wavelength, and a value for a range is a mean over photon energy. The dip is the lowest clear local minimum from 390 to 750 nm, and its place is only rough.", "The lowest plasmon is taken as the first energy at which ε₁ rises through zero with an ε₂ under 2, or under 5 if that zero is sharp. The strongest peak of energy loss can lie far higher. Over 8 eV ε₁ often grazes zero, so the plasmon can be many eV wide, and another zero could have counted. Its energy hasn't been tested against measurement."], "values": {"unscreened_plasma_energy_of_free_electrons_eV": 6.23, "lowest_plasmon_eV": 11.42, "interband_onset_eV": null, "reflectance_percent": {"450 nm": 80, "550 nm": 75, "633 nm": 67, "650 nm": 69}, "permittivity_at_633_nm": {"ε1": -12, "ε2": 25}, "dip_in_reflectance": {"wavelength_nm": 620, "reflectance_percent": 67}, "interband_ε2": {"0.5 eV": 106, "0.75 eV": 70, "1 eV": 29, "1.25 eV": 26, "1.5 eV": 36, "2 eV": 26, "3 eV": 5.9, "5 eV": 2.9}, "plasmonic_quality_−ε1/ε2_at_633_nm": 0.47, "colour_CIELAB": {"L*": 89, "a*": -3, "b*": -5, "C*": 6}, "sunlight_absorbed_by_an_opaque_piece_percent": 24, "daylight_through_a_10_nm_film_percent": 14, "absorption_of_a_small_sphere_in_water_um2_per_um3": {"400 to 700 nm": 8.8, "700 to 1350 nm": 3.5}, "mean_interband_ε2_from_800_to_2500_nm": 48}, "structure": {"cell": {"a": 7.542}, "sites": [["Ca", "4a", 0, 0, 0], ["Mg", "4c", 0.25, 0.25, 0.25], ["Zn", "16e", 0.6253, 0.6253, 0.6253]], "relaxed_in": "r²SCAN", "starting_structure": "a calculated one from the Alexandria database"}, "ground_state": {"method": "r²SCAN", "program": "dft", "energy_above_hull_meV_per_atom": 44, "magnetic_order": "none"}, "notes_on_the_results": {"notes": ["With the transitions between bands, the lowest plasmon lies at 11.42 eV, where the mean ε₁ rises through zero and ε₂, with the free electrons' part, is 0.39.", "Up to 8 eV, the mean ε₂ of the transitions between bands has local peaks of 114 at 0.4 eV and 38 at 1.4 eV. It is already over 1 at 0.3 eV, the lowest energy that is looked at, so no onset is given. A clear window, in which it stays under 1 just above the plasmon, is looked for only where the plasmon lies under 5 eV.", "Between 0.5 and 5 eV, a small sphere of it in water absorbs with its most prominent peak at 1.96 eV, where its cross-section for each volume is 7.5 μm² per μm³ and ε is −12 + 25i. By 5 eV that cross-section has risen further, to 180. The sphere's plasmon needs ε₁ near −3.5 and a small ε₂."]}, "run_times": {"this_property": ["r²SCAN single point with independent-particle optics (6 atoms, 8×8×8 k-mesh, 74 bands, k·p interpolation between the k-points): 35 s on 4 vCPUs (AMD EPYC)."]}}